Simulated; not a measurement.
{"formula": "Cu2In2Se3S", "space_group": "C2", "property": "surface energy and band edges", "of": {"face": "(2 0 -1)", "terminations": ["Cu, with S at 0.59 Å beneath it as cut", "Se, with In at 0.78 Å beneath it as cut"]}, "method": {"name": "r²SCAN on a slab, with HSE06 for the band edges that are marked so", "program": "dft", "known_error": "In our tests on ten faces, ionisation energies were on average 0.4 eV off in HSE06 and 0.8 in r²SCAN, and up to 1.1 and 1.7 too low (MgO), and seven faces' affinities 0.3 and 0.4 eV off on average, and up to 0.9 and 1.2; the surface energy is untested."}, "notes": ["Those differ slightly, which adds to the error of any difference between the runs, and can by itself fail a check.", "The cut breaks 8.1 Cu–Se (2.43 to 2.44 Å) and 2.7 In–S (2.52 Å) bonds per nm², for the two new faces together.", "The slab's two sides differ, so its energy and stress are their means, and any pair of numbers is in the order of the terminations.", "The slab is bare and stoichiometric. A learned potential (PET-OMat) chose its cut and starting positions, from which r²SCAN relaxed it, with its middle held. A reconstruction may have been missed.", "The remaining notes are on the crystal's structure and ground state.", "r²SCAN puts Cu's and Ag's filled d levels too high, so such a compound's gap is typically 0.6 to 1.1 eV too narrow, and can close."], "caution": "Some of these results are doubtful; see the notes after them.", "structure": {"cell": {"a": 12.878, "b": 5.727, "c": 5.736, "beta": 116.42}, "sites": [["Cu", "4c", 0.118, 0, 0.8516], ["In", "4c", 0.1237, 0.4808, 0.3776], ["Se", "2a", 0, 0.7674, 0], ["Se", "4c", 0.2502, 0.2362, 0.2175], ["S", "2b", 0, 0.215, 0.5]], "relaxed_in": "r²SCAN", "starting_structure": "a calculated one, made by putting other elements into a structure from the Materials Project or the Crystallography Open Database and relaxing it with the learned potential PET-OMat", "slab": {"atoms": 32, "thickness_A": 20.5, "surface_cell": {"a": 5.73, "b": 7.05, "gamma": 66.0}}}, "values": {"mean_surface_energy_J_per_m2": 0.45, "ionisation_energy_eV": [5.2, 5.09], "electron_affinity_eV": [5.05, 4.95], "ionisation_energy_hse06_eV": [5.76, 5.63], "electron_affinity_hse06_eV": [4.88, 4.75], "mean_tensile_surface_stress_averaged_over_directions_N_per_m": -0.1, "outer_atoms_move_out_from_slab_middle_A": [{"Cu": -0.92}, {"Se": -0.03}]}, "ground_state": {"method": "r²SCAN", "program": "dft", "energy_above_hull_meV_per_atom": 2, "magnetic_order": "none"}, "notes_on_the_results": {"notes": ["Relaxing moves Cu atoms by up to 1.0 Å, so the values are of a face that has rearranged, and may no longer end as it was cut."]}, "run_times": {"this_property": ["The learned potential PET-OMat, first guess at the structure, which DFT may not use (8 atoms): 7 s on 4 vCPUs (AMD EPYC).", "The learned potential PET-OMat, screening and relaxations of candidate slabs, 4 runs (at most 128 atoms): from 37 s (1 face) to 6.2 min (15 faces) on 16 vCPUs, summing to 9.0 min.", "r²SCAN single point, 16 runs: from 25 s (16 atoms, 84 k-points) to 4.7 min (64 atoms, 48 k-points, cell with vacuum) on 16 vCPUs (AMD EPYC), summing to 16 min.", "r²SCAN single point, 7 runs: from 23 s (8 atoms, 140 k-points) to 85 s (24 atoms, 9 k-points, cell with vacuum) on 4 vCPUs, summing to 6.1 min.", "r²SCAN relaxation in a fixed cell, 8 runs (16 k-points, cell with vacuum): from 36 s (24 atoms, 6 steps) to 53 s (32 atoms, 5 steps) on 16 vCPUs (AMD EPYC), summing to 6.0 min.", "r²SCAN single point with band energies, 4 runs (32 atoms, 20 k-points, bands at 29 k-points, cell with vacuum): 69 to 80 s each on 16 vCPUs (AMD EPYC), summing to 5.0 min.", "r²SCAN single point with band energies, 2 runs (8 atoms, bands at 1 k-point): 13 s (75 k-points) and 34 s (5×5×5 k-mesh) on 4 vCPUs.", "HSE06 single point (8 atoms, 75 k-points): 22 s on 16 vCPUs (AMD EPYC).", "HSE06 single point, 5 runs: from 49 s (8 atoms, 75 k-points) to 8.8 min (24 atoms, 9 k-points, cell with vacuum) on 16 vCPUs (AMD EPYC), summing to 33 min.", "HSE06 single point with band energies (8 atoms, 75 k-points, bands at 5 k-points): 47 s on 16 vCPUs (AMD EPYC).", "Together these used 19 vCPU-hours.", "These runs were for 5 cuts of its faces together."]}}